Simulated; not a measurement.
{"formula": "VSiF6", "space_group": "R-3", "property": "pair of antisites", "of": {"defect": "Si and V on each other's sites", "charge": 0}, "method": {"name": "r²SCAN+U (U = 1 eV on V) supercell, relaxed in a fixed cell", "program": "dft", "known_error": "It wasn't checked against measurement; in our tests larger cells changed it by up to 0.52 eV, and may change it by more where the two atoms aren't neighbours or leave their sites."}, "notes": ["Two nearby atoms of unlike elements, from among Si and V, were exchanged in a ferromagnetic supercell of 104 atoms that repeats every 11.2 Å, and all atoms were relaxed in the fixed cell.", "Only the neutral defect was calculated, though in a crystal with a gap a charged one may cost less.", "The remaining notes are on the crystal's structure and ground state.", "In our tests on five chlorides and bromides, the gap in r²SCAN with a U was up to 1.5 eV too narrow. We have tested no fluoride, whose gap may be several eV too narrow.", "r²SCAN+U can choose the wrong magnetic order, or give one to a crystal that really has none."], "caution": "The crystal's structure or ground state is in some doubt; see the notes after the results.", "values": {"energy_to_exchange_two_nearby_atoms_eV": 5.21}, "structure": {"cell": {"a": 4.933, "c": 13.118}, "sites": [["V", "3a", 0, 0, 0], ["Si", "3b", 0, 0, 0.5], ["F", "18f", 0.027, 0.2925, 0.5744]], "relaxed_in": "r²SCAN+U (U = 1 eV on V)", "starting_structure": "a calculated one from the Alexandria database"}, "ground_state": {"method": "r²SCAN+U", "program": "dft", "energy_above_hull_meV_per_atom": 0, "magnetic_order": "ferromagnetic", "kind_of_order_is_decided_in_this_method": false}, "notes_on_the_results": {"notes": ["The pair is Si–V (3.59 Å), whose exchange takes 5.21 eV.", "The mean distance to the atoms that were nearest to each site goes from 1.69 to 1.94 Å with V on Si's site (6 F, which end at 1.90 to 2.09 Å) and from 2.09 to 2.20 Å with Si on V's site (6 F, which end at 1.68 to 2.56 Å). Those atoms are each site's nearest before the swap, and needn't be so afterwards. The only distance that shortens by 0.4 Å or more, to under 3.6 Å, is F–Si, from 2.09 to 1.68 Å.", "The exchanged atoms' moments: V +1.6 μB, against +2.3 on its own site. Each is counted in a sphere whose size follows the atom's shortest bond, so part of a change can come from that. It changes the crystal's net moment by −2.00 μB. The crystal's gap in r²SCAN+U is 3.82 eV, and the swap leaves 1.0 empty states in it, about 1.0 eV above the valence band, and 1.0 empty states in it, about 2.6 eV above the valence band, and 2.0 empty states in it, about 3.2 eV above the valence band, and 1.0 empty states about 0.1 eV above the valence band. Further empty levels lie down to about 0.2 eV under the conduction band, and its filled levels lie up to about 0.1 eV above the valence band.", "With a U, electrons can settle in several states. Those beside the swap weren't fully searched, and no start moved an electron between atoms, so a lower state may have been missed. This cell has ended with little or no gap above its highest filled level, which makes that likelier.", "A learned potential (PET-OMat) gave DFT its first guess, and found no other low minimum by pushing the atoms around this pair, leaving aside any in which it goes back.", "The remaining notes are on the crystal's structure and ground state.", "The magnetic order is undecided, since the lowest states are too close to rank with confidence.", "The gap depends on the order: in r²SCAN+U and on the same k-points, another state, with opposed spins and no net moment, has a gap that is 0.12 eV wider."]}, "run_times": {"this_property": ["The learned potential PET-OMat, relaxations of a supercell with an antisite pair (104 atoms, 1 defect position): 2.3 min on 16 vCPUs (AMD EPYC).", "r²SCAN+U relaxation in a fixed cell, 2 runs (104 atoms, 2×2×2 k-mesh, spin-polarised): 2.2 min (5 steps) and 4.3 min (8 steps) on 16 vCPUs (AMD EPYC).", "r²SCAN+U single point, 4 runs (spin-polarised): from 10 s (8 atoms, 351 k-points) to 3.2 min (104 atoms, 3×3×3 k-mesh) on 16 vCPUs (AMD EPYC), summing to 6.3 min.", "r²SCAN+U single point (8 atoms, 104 k-points, spin-polarised): 10 s on 4 vCPUs (AMD EPYC).", "Together these used 4.0 vCPU-hours.", "Its runs, timed or not, include those on the perfect crystal."]}}